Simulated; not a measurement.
{"formula": "PbZrO3", "space_group": "Imma", "property": "band gap", "method": {"name": "HSE06, without phonons or spin–orbit coupling, but for the values that name the coupling", "program": "dft", "known_error": "In our tests on 56 compounds of Tl, Pb or Bi, HSE06 without spin–orbit coupling missed the measured gap by 0.5 eV on average, and was usually too wide."}, "notes": ["The change that spin–orbit coupling makes to the gap is from HSE06 made self-consistent with it.", "In our tests on 16 gaps under 4 eV, HSE06 with the coupling was 0.2 eV narrower than measured on average, and it can be 1 eV narrower in an ionic crystal.", "Coordinates of k are in the reciprocal axes of the conventional cell."], "caution": "The crystal's structure or ground state is in some doubt; see the notes after the results.", "structure": {"cell": {"a": 5.857, "b": 8.196, "c": 5.897}, "sites": [["Pb", "4e", 0, 0.25, 0.481], ["Zr", "4a", 0, 0, 0], ["O", "4e", 0, 0.25, 0.9249], ["O", "8g", 0.25, 0.0455, 0.25]], "relaxed_in": "r²SCAN", "starting_structure": "a calculated one from the Open Quantum Materials Database"}, "values": {"band_gap_eV": 3.13, "gap_type": "indirect", "valence_top_at": "zone-boundary point k = (0.5, 0, 0.5)", "conduction_bottom_at": "zone-boundary point k = (0, 1, 0)", "least_direct_gap_eV": 3.29, "least_direct_gap_at": "zone-boundary point k = (0, 1, 0)", "band_gap_with_spin_orbit_eV": 2.82, "least_direct_gap_with_spin_orbit_eV": 2.98}, "ground_state": {"method": "r²SCAN", "program": "dft", "energy_above_hull_meV_per_atom": 47, "band_gap_eV": 2.56, "band_gap_with_spin_orbit_eV": 2.25, "magnetic_order": "none"}, "notes_on_the_results": {"notes": ["The remaining notes are on the crystal's structure and ground state.", "Another structure of this formula, a measured one (COD 2003071) in space group Pbam, lies 13 meV per atom below the crystal."]}, "run_times": {"this_property": ["HSE06 single point with band energies, 2 runs (10 atoms): 8 s (3×3×3 k-mesh, bands at 2 k-points) and 12 s (4×4×4 k-mesh, bands at 1 k-point) on 16 vCPUs (AMD EPYC).", "HSE06+SOC single point with band energies (10 atoms, 3×3×3 k-mesh, bands at 2 k-points): 49 s on 16 vCPUs (AMD EPYC).", "Together these used 18 vCPU-minutes."]}}